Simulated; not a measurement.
{"formula": "Sc2NiAl", "space_group": "P4/mmm", "property": "orbital make-up of the electronic states", "method": {"name": "r²SCAN, with Löwdin's projections of the states", "program": "our DFT code", "known_error": "In our tests on 61 crystals, our DFT code and VASP agreed within 0.05 eV on a centre and 1 point on a share nine times in ten, but another choice of orbitals often changes a share by 10 to 60% of itself, and typically moves a centre by 0.1 eV, or by 0.3 for an early metal's d and 0.7 for a metal's p."}, "notes": ["Our DFT code projects the states on free atoms' orbitals, made orthogonal by Löwdin's method, and our own script averages over energy, so counts and shares are approximate.", "A shell's centre is the mean energy of the middle 80% of its filled states, over all its element's atoms, and its marks are the means around their 10% and 90% points. Its count includes its share of the bonds, so a formally empty shell has one too.", "Energies are from the Fermi level, and states are counted down to −12 eV, or −17 for Sc 3d and Al 3p. A shell may have gaps between its marks, so its centre is a mean and needn't be a level. Weight in a distant band can pull a mark far out, and the centre too.", "Densities of states are of both spins, and are converged to about 5%, except beside narrow peaks and in dips. Those at the Fermi level are averaged over about 0.1 eV, so beside a steep edge they take in its tail.", "The rest of the states lies in shells that aren't named, such as most elements' outer s, or in no orbital, as between the atoms. Most metals' empty p shells aren't projected on, so their neighbours' counts and shares take in part of that weight.", "The d shell of Sc is wide enough to take in part of the neighbours' states, so its weight in the filled states and at the Fermi level can be too high."], "structure": {"cell": {"a": 3.229, "c": 6.718}, "sites": [["Sc", "2g", 0, 0, 0.2242], ["Ni", "1c", 0.5, 0.5, 0], ["Al", "1d", 0.5, 0.5, 0.5]], "relaxed_in": "r²SCAN", "starting_structure": "a calculated one from the Alexandria database"}, "values": {"filled_shells": {"Sc 3d": {"electrons_per_atom": 1.9, "centre_eV": -2.02, "lower_mark_eV": -4.1, "upper_mark_eV": -0.4}, "Ni 3d": {"electrons_per_atom": 8.9, "centre_eV": -2.13, "lower_mark_eV": -2.8, "upper_mark_eV": -1.2}, "Al 3p": {"electrons_per_atom": 2.5, "centre_eV": -2.5, "lower_mark_eV": -5.6, "upper_mark_eV": -0.7}}, "states_at_the_fermi_level_per_eV_per_atom": 0.55, "mean_states_per_eV_per_atom_in_ranges_from_the_fermi_level": {"−1.5 to 0 eV": 0.62, "−0.3 to 0 eV": 0.54, "0 to 0.3 eV": 0.6, "0 to 1.5 eV": 0.87}, "shares_at_the_fermi_level_percent": {"Sc 3d": 51, "Ni 3d": 24, "Al 3p": 15, "the rest": 10}, "states_at_the_fermi_level_per_eV_per_atom_of_its_element": {"Sc 3d": 0.56, "Ni 3d": 0.53, "Al 3p": 0.33}}, "ground_state": {"method": "r²SCAN", "program": "our DFT code", "energy_above_hull_meV_per_atom": 44, "magnetic_order": "none"}, "notes_on_the_results": {"notes": ["Within 1.5 eV of the Fermi level the density of states, per eV and atom and averaged over about 0.1 eV, is highest (1.24) at +0.75 eV. Within 1.5 eV of the Fermi level it is lowest (0.53) at −1.05 eV."]}, "run_times": {"this_property": ["Our DFT code, r²SCAN single point with density of states (4 atoms, 726 k-points, 4,000-point k-mesh for the density of states): 18 s on 4 vCPUs (AMD EPYC)."]}}